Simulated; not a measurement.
{"formula": "Li6Ir2Ga", "space_group": "R-3m", "property": "Bader charges", "method": {"name": "r²SCAN, with Bader's analysis of the density", "program": "our DFT code", "known_error": "In our tests on over 100 crystals, our DFT code's and VASP's mean charges of an element differed by 0.01 e in the median, and by about 0.3 e at most, in perchlorates, where our DFT code's match a calculation with all the electrons."}, "notes": ["A Bader charge is not an oxidation state: in a salt it's usually smaller, and in an alloy it also counts how the atoms share the space.", "Our own script averages the atoms' charges, and gives any maximum of the density on a bond between two like atoms of a non-metal or metalloid to those atoms.", "Electrons between the atoms, as in an electride, count as an atom's unless the density has a maximum there.", "The values leave out spin–orbit coupling."], "structure": {"cell": {"a": 7.518, "c": 7.425}, "sites": [["Li", "18f", 0.3279, 0, 0], ["Ir", "6c", 0, 0, 0.1703], ["Ga", "3b", 0, 0, 0.5]], "relaxed_in": "r²SCAN", "starting_structure": "a calculated one from the Alexandria database"}, "values": {"mean_charges_e": {"Li": 0.84, "Ir": -2.17, "Ga": -0.71}, "mean_basin_volumes_Å3": {"Li": 3.4, "Ir": 36.9, "Ga": 26.6}}, "ground_state": {"method": "r²SCAN", "program": "our DFT code", "energy_above_hull_meV_per_atom": 41, "magnetic_order": "none"}, "run_times": {"this_property": ["Our DFT code, r²SCAN single point with Bader charges (9 atoms, 10×10×10 k-mesh): 38 s on 4 vCPUs (Intel Xeon)."]}}